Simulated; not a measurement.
{"material": "amorphous Ta₀.₆Sc₀.₄O₂.₁ on monolayer MoS₂", "family": "amorphous insulators on monolayer channels", "design": {"channel": "MoS2", "host": "Ta", "guest": "Sc", "share": 0.4, "nitrogen": 0}, "what": "one periodic stack of amorphous Ta₀.₆Sc₀.₄O₂.₁ and monolayer MoS₂, with two interfaces", "formula": "Mo12Sc14Ta22H8O80S24", "method": "A stack is periodic, with one perfect trigonal prismatic sheet of 12 formula units between the two faces of a film of the insulator. The film was melted and quenched alone by the learned potential PET-MAD, with every mass set to 25 u, and four hydrogens on each face, which extra anions balance (two H₂O in an oxide). Restraints kept it within 21 Å, the anions apart, and each hydrogen on an anion near its face. That potential, with D3's dispersion, laid the sheet on the film and set the stack's height. Then r²SCAN+rVV10 relaxed its atoms for up to about eight steps at Γ, and r²SCAN at one other k-point lined up the sheet and the film's middle by the potentials at their atoms. The insulator's edges are medians over 6 cells of the glass alone, which PET-MAD quenched and r²SCAN relaxed. They are from PBE0 with 1/ε∞ of exact exchange, in one snapshot of PET-MAD's zero-point and 300 K vibrations. The sheet is cut from the 2H crystal, as r²SCAN+rVV10 relaxes that. Its edges are the free sheet's in HSE06, each moved as spin–orbit coupling moves r²SCAN's. The code is our DFT code, but for the crystal, the spin–orbit shifts and the glass's ε∞, which are VASP's.", "check_against_measurements": {"summary": "This method failed its check, against 20 barriers for holes by photoemission on MoS₂ and WS₂ of one or more layers. A change of insulator was 1.31 eV off (root mean square), where 0.5 was allowed and predicting no change gives 1.28. The values were 1.0 eV off, and the worst, one each of TiO₂ and ZnO, 2.5 eV. Three changes of channel on silica were 0.95 eV off, against 0.57. Six conduction edges by internal photoemission were from 0.4 eV too low to 1.4 eV too high. These figures are from before hydrogen was tethered to the anions in the melt. The channel's gap, which the barrier for electrons subtracts, is unchecked, as are the density, the permittivity and the bonds.", "properties": {}}, "caveats": ["The barriers rest on the dipoles of the film's faces, which the potential and the assumed amount of hydrogen set, and the standard errors leave that out. The potential feels no long-range field, and nothing keeps a film unpolarised. So a stack's barriers are for the film's middle, between faces whose own can differ by 2 eV. An insulator that is grown on a sheet may meet it quite differently, and its screening of the sheet's gap isn't included.", "A stack has a gap if r²SCAN gives it over 0.3 eV at its one k-point. The others are averaged in, and the mean is unsound if they are the majority.", "By our own rule, a cell is partly crystallised if its cations' strongest Bragg peak is over half a perfect crystal's. Glassy ones have 0.15 to 0.4 of it, and some lie between.", "The hybrid's gaps of these glasses can miss those of real films by about 2 eV either way. Silica's is 9.9 eV against a measured 8.9 (Afanas'ev and Stesmans, 2000).", "The quick quench leaves defects in some films, such as molecules of water, or silicon with under four anions."], "this_stack": {"electron_barrier_ev": 1.753, "hole_barrier_ev": 2.044, "r2scan_gap_at_one_k_point_ev": 2.112}, "mean_of_all_stacks": {"electron_barrier_ev": 1.823, "hole_barrier_ev": 1.975, "percent_with_a_gap": 100.0}, "partly_crystallised": false, "strongest_bragg_peak_of_the_cations": 0.342, "closest_pair_across_without_hydrogen": {"atoms": "S–O", "angstrom": 2.94}, "hydrogens_on_no_anion": 0, "oxygens_with_two_or_more_hydrogens": 1, "quench_ps": 14.7, "structure_from_learned_potential": {"lattice_angstrom": [[11.0, 0.0, 0.0], [-5.5, 9.526, 0.0], [0.0, 0.0, 25.003]], "sites_fractional": [["Mo", 0.176, 0.6822, 0.0621], ["S", 0.8436, 0.3494, 0.001], ["S", 0.8451, 0.3507, 0.1253], ["Mo", 0.3438, 0.0174, 0.0629], ["S", 0.0097, 0.6824, 0.0001], ["S", 0.0111, 0.6837, 0.1247], ["Mo", 0.1767, 0.1831, 0.0619], ["S", 0.8454, 0.8506, 0.0002], ["S", 0.8444, 0.8495, 0.1244], ["Mo", 0.3431, 0.5156, 0.0619], ["S", 0.0102, 0.1829, 0.0001], ["S", 0.0114, 0.1832, 0.1245], ["Mo", 0.511, 0.8495, 0.0626], ["S", 0.1759, 0.5155, 1.0], ["S", 0.1771, 0.5164, 0.1242], ["Mo", 0.5101, 0.3505, 0.0628], ["S", 0.1782, 0.017, 1.0], ["S", 0.1769, 0.0175, 0.1246], ["Mo", 0.6777, 0.6833, 0.0619], ["S", 0.344, 0.3495, 0.9997], ["S", 0.3422, 0.3496, 0.1244], ["Mo", 0.8454, 0.0167, 0.0627], ["S", 0.5104, 0.6834, 0.9999], ["S", 0.5102, 0.6827, 0.1241], ["Mo", 0.6781, 0.1836, 0.0638], ["S", 0.3447, 0.8513, 0.0007], ["S", 0.3434, 0.8495, 0.1245], ["Mo", 0.8442, 0.5166, 0.0627], ["S", 0.513, 0.1853, 0.0023], ["S", 0.5099, 0.1837, 0.1256], ["Mo", 0.0114, 0.8499, 0.0623], ["S", 0.6775, 0.5162, 0.0001], ["S", 0.6771, 0.517, 0.1238], ["Mo", 0.0104, 0.3488, 0.0625], ["S", 0.6776, 0.0165, 0.0014], ["S", 0.6777, 0.0155, 0.125], ["O", 0.2813, 0.6478, 0.634], ["Ta", 0.7147, 0.5748, 0.8136], ["O", 0.5535, 0.1949, 0.3948], ["Ta", 0.9723, 0.9131, 0.4652], ["O", 0.3664, 0.9339, 0.434], ["Ta", 0.0871, 0.953, 0.6871], ["O", 0.523, 0.3795, 0.7716], ["O", 0.2737, 0.9771, 0.2728], ["O", 0.4567, 0.3341, 0.3162], ["O", 0.4081, 0.739, 0.7548], ["Ta", 0.5504, 0.443, 0.606], ["O", 0.4022, 0.4932, 0.5756], ["O", 0.0185, 0.274, 0.481], ["O", 0.0334, 0.6085, 0.506], ["O", 0.7689, 0.3438, 0.487], ["O", 0.3824, 0.5458, 0.8272], ["Ta", 0.2319, 0.6497, 0.725], ["Ta", 0.4127, 0.2792, 0.707], ["Ta", 0.6731, 0.0077, 0.6227], ["O", 0.7413, 0.2642, 0.7876], ["O", 0.5524, 0.4517, 0.5158], ["O", 0.6703, 0.8601, 0.5885], ["O", 0.8668, 0.3481, 0.6862], ["Sc", 0.3685, 0.1286, 0.4373], ["O", 0.4068, 0.2397, 0.6184], ["O", 0.1263, 0.4387, 0.5589], ["Sc", 0.986, 0.2447, 0.699], ["Ta", 0.3881, 0.3859, 0.8271], ["Ta", 0.6431, 0.1978, 0.5366], ["O", 0.7812, 0.4765, 0.3382], ["Ta", 0.1723, 0.8771, 0.3316], ["Ta", 0.8331, 0.6714, 0.373], ["O", 0.6032, 0.2803, 0.2582], ["O", 0.2787, 0.0911, 0.7105], ["Ta", 0.5737, 0.0178, 0.4092], ["O", 0.4579, 0.1655, 0.5114], ["Sc", 0.532, 0.7564, 0.8185], ["O", 0.3532, 0.3082, 0.4321], ["O", 0.1137, 0.6306, 0.7785], ["O", 0.5397, 0.1812, 0.7145], ["O", 0.1674, 0.8096, 0.8862], ["O", 0.0996, 0.2643, 0.6295], ["O", 0.9933, 0.0684, 0.4211], ["O", 0.9492, 0.9193, 0.6362], ["O", 0.1706, 0.4553, 0.7003], ["Sc", 0.4647, 0.9685, 0.7385], ["Ta", 0.7276, 0.3524, 0.723], ["Sc", 0.307, 0.3507, 0.3565], ["Ta", 0.1027, 0.4866, 0.4848], ["O", 0.2654, 0.0604, 0.3661], ["O", 0.331, 0.9308, 0.799], ["O", 0.9888, 0.4176, 0.4169], ["O", 0.6704, 0.3606, 0.5767], ["O", 0.7189, 0.6118, 0.5912], ["O", 0.8791, 0.6842, 0.8487], ["Sc", 0.7783, 0.5309, 0.516], ["O", 0.3624, 0.5384, 0.3507], ["O", 0.9359, 0.0009, 0.5256], ["O", 0.7965, 0.5587, 0.2349], ["Sc", 0.3333, 0.8577, 0.6212], ["O", 0.515, 0.9149, 0.6683], ["O", 0.9054, 0.0512, 0.8428], ["Ta", 0.0844, 0.1306, 0.8038], ["Sc", 0.77, 0.3639, 0.4049], ["Ta", 0.6378, 0.4774, 0.2829], ["O", 0.6769, 0.6335, 0.3307], ["O", 0.2187, 0.2517, 0.8603], ["O", 0.0385, 0.0811, 0.7264], ["Sc", 0.0033, 0.1996, 0.5564], ["Sc", 0.4422, 0.1423, 0.3094], ["Ta", 0.3611, 0.3905, 0.5012], ["O", 0.5278, 0.0165, 0.3259], ["O", 0.2411, 0.7573, 0.339], ["O", 0.7833, 0.5463, 0.4336], ["O", 0.9764, 0.7724, 0.3178], ["Sc", 0.0662, 0.7784, 0.8111], ["O", 0.5258, 0.0447, 0.5874], ["O", 0.2622, 0.8241, 0.698], ["O", 0.7787, 0.1587, 0.3865], ["O", 0.2251, 0.2289, 0.536], ["O", 0.6636, 0.6956, 0.7864], ["O", 0.8188, 0.806, 0.4157], ["O", 0.2891, 0.4989, 0.473], ["O", 0.227, 0.664, 0.4443], ["Sc", 0.8263, 0.8214, 0.5782], ["O", 0.5465, 0.8418, 0.3972], ["O", 0.9736, 0.243, 0.7797], ["O", 0.7596, 0.1769, 0.8876], ["O", 0.2744, 0.847, 0.5412], ["O", 0.4506, 0.1087, 0.8935], ["O", 0.177, 0.987, 0.4854], ["Ta", 0.9688, 0.2221, 0.4052], ["O", 0.5675, 0.4622, 0.8649], ["O", 0.8039, 0.5263, 0.7586], ["O", 0.0168, 0.8063, 0.732], ["O", 0.2012, 0.9466, 0.6223], ["O", 0.5349, 0.5184, 0.2327], ["Ta", 0.1901, 0.8033, 0.4755], ["O", 0.6198, 0.4198, 0.6749], ["O", 0.4471, 0.8182, 0.8779], ["Sc", 0.3527, 0.6889, 0.3805], ["O", 0.8932, 0.7527, 0.5126], ["O", 0.1071, 0.9832, 0.8163], ["O", 0.6333, 0.979, 0.7892], ["O", 0.8064, 0.0774, 0.6753], ["O", 0.3969, 0.4326, 0.6674], ["O", 0.0524, 0.8002, 0.4176], ["O", 0.7955, 0.1688, 0.5713], ["O", 0.2743, 0.2876, 0.7621], ["O", 0.0965, 0.2806, 0.3512], ["Ta", 0.2489, 0.4613, 0.6266], ["Ta", 0.3531, 0.9161, 0.8712], ["O", 0.6317, 0.0626, 0.4794], ["Ta", 0.7943, 0.1373, 0.8167], ["O", 0.6941, 0.8192, 0.8817], ["Sc", 0.2906, 0.087, 0.5646], ["H", 0.5102, 0.9382, 0.3036], ["H", 0.8879, 0.5862, 0.2491], ["H", 0.562, 0.5918, 0.2067], ["H", 0.6744, 0.2761, 0.2374], ["H", 0.7941, 0.1534, 0.9191], ["H", 0.5516, 0.1658, 0.895], ["H", 0.6699, 0.8493, 0.9142], ["H", 0.7901, 0.8931, 0.8715]]}, "structure_after_r2scan": {"lattice_angstrom": [[11.0, 0.0, 0.0], [-5.5, 9.526, 0.0], [0.0, 0.0, 25.003]], "sites_fractional": [["Mo", 0.1744, 0.7417, 0.0611], ["S", 0.8406, 0.4084, 0.9989], ["S", 0.8432, 0.4097, 0.1238], ["Mo", 0.3424, 0.0766, 0.0611], ["S", 0.0079, 0.742, 0.9986], ["S", 0.0088, 0.7422, 0.1239], ["Mo", 0.1752, 0.242, 0.0605], ["S", 0.8431, 0.9102, 0.9994], ["S", 0.843, 0.9093, 0.1241], ["Mo", 0.3411, 0.5752, 0.0611], ["S", 0.0071, 0.2413, 0.9984], ["S", 0.0097, 0.2431, 0.1235], ["Mo", 0.5079, 0.9081, 0.0622], ["S", 0.1749, 0.5755, 0.9983], ["S", 0.1746, 0.5753, 0.1235], ["Mo", 0.5089, 0.4105, 0.0615], ["S", 0.1758, 0.0751, 0.9982], ["S", 0.176, 0.0766, 0.1235], ["Mo", 0.6759, 0.7428, 0.0615], ["S", 0.3425, 0.4096, 0.9983], ["S", 0.3403, 0.4082, 0.1234], ["Mo", 0.8418, 0.0758, 0.062], ["S", 0.5089, 0.7425, 0.9996], ["S", 0.5079, 0.7408, 0.1242], ["Mo", 0.675, 0.2429, 0.0623], ["S", 0.3423, 0.9085, 0.9991], ["S", 0.3405, 0.9089, 0.1238], ["Mo", 0.8422, 0.5761, 0.0614], ["S", 0.5102, 0.2452, 0.9998], ["S", 0.5078, 0.2435, 0.1243], ["Mo", 0.0095, 0.9091, 0.0614], ["S", 0.6759, 0.5768, 0.9987], ["S", 0.6765, 0.5769, 0.1234], ["Mo", 0.0084, 0.409, 0.0609], ["S", 0.6732, 0.0744, 0.0006], ["S", 0.6748, 0.0755, 0.1248], ["O", 0.2831, 0.6351, 0.634], ["Ta", 0.711, 0.5588, 0.8132], ["O", 0.5539, 0.1706, 0.3953], ["Ta", 0.9727, 0.8958, 0.4627], ["O", 0.3677, 0.9151, 0.4366], ["Ta", 0.0882, 0.9441, 0.6862], ["O", 0.5252, 0.3687, 0.772], ["O", 0.279, 0.9372, 0.2757], ["O", 0.4559, 0.3024, 0.3168], ["O", 0.4076, 0.7246, 0.7569], ["Ta", 0.5515, 0.4244, 0.6046], ["O", 0.3997, 0.4721, 0.5741], ["O", 0.0186, 0.2558, 0.4811], ["O", 0.031, 0.5895, 0.5061], ["O", 0.7706, 0.3256, 0.4874], ["O", 0.3799, 0.5309, 0.8304], ["Ta", 0.2338, 0.6374, 0.7253], ["Ta", 0.4145, 0.2699, 0.7076], ["Ta", 0.6762, 0.9924, 0.6243], ["O", 0.7405, 0.2477, 0.7858], ["O", 0.5498, 0.4317, 0.5126], ["O", 0.6747, 0.8451, 0.5903], ["O", 0.8692, 0.3391, 0.6854], ["Sc", 0.3692, 0.1079, 0.4368], ["O", 0.4087, 0.2258, 0.6161], ["O", 0.1347, 0.4268, 0.5573], ["Sc", 0.9874, 0.2332, 0.6992], ["Ta", 0.3873, 0.372, 0.8287], ["Ta", 0.6441, 0.1788, 0.5367], ["O", 0.7779, 0.4494, 0.3378], ["Ta", 0.1778, 0.842, 0.3356], ["Ta", 0.8357, 0.6466, 0.3709], ["O", 0.6044, 0.2498, 0.2594], ["O", 0.278, 0.083, 0.7095], ["Ta", 0.5695, 0.9901, 0.4121], ["O", 0.4599, 0.1457, 0.5113], ["Sc", 0.5279, 0.7422, 0.8215], ["O", 0.3487, 0.2825, 0.4314], ["O", 0.1133, 0.6172, 0.7779], ["O", 0.5388, 0.1704, 0.7136], ["O", 0.1652, 0.7961, 0.8835], ["O", 0.0994, 0.2524, 0.6288], ["O", 0.9953, 0.0519, 0.4199], ["O", 0.9563, 0.9194, 0.6332], ["O", 0.1719, 0.4426, 0.7001], ["Sc", 0.471, 0.9574, 0.7399], ["Ta", 0.7292, 0.3401, 0.7226], ["Sc", 0.3047, 0.3223, 0.355], ["Ta", 0.1024, 0.4682, 0.4847], ["O", 0.2675, 0.0321, 0.3657], ["O", 0.3412, 0.928, 0.8004], ["O", 0.9906, 0.4016, 0.4165], ["O", 0.6711, 0.3449, 0.5758], ["O", 0.7187, 0.5958, 0.5876], ["O", 0.8763, 0.6693, 0.848], ["Sc", 0.7805, 0.5143, 0.5152], ["O", 0.3731, 0.5128, 0.3512], ["O", 0.9321, 0.9814, 0.523], ["O", 0.7871, 0.5269, 0.2322], ["Sc", 0.3364, 0.8453, 0.623], ["O", 0.517, 0.899, 0.6697], ["O", 0.9052, 0.0351, 0.8421], ["Ta", 0.0844, 0.1171, 0.8041], ["Sc", 0.7668, 0.3385, 0.4052], ["Ta", 0.6347, 0.4466, 0.283], ["O", 0.6817, 0.6107, 0.3279], ["O", 0.2174, 0.2359, 0.8609], ["O", 0.0389, 0.0713, 0.7263], ["Sc", 0.005, 0.178, 0.5555], ["Sc", 0.443, 0.1104, 0.31], ["Ta", 0.3593, 0.3711, 0.4996], ["O", 0.5279, 0.9851, 0.3293], ["O", 0.2478, 0.724, 0.3464], ["O", 0.7869, 0.5261, 0.4327], ["O", 0.9839, 0.7385, 0.3173], ["Sc", 0.0627, 0.7626, 0.8102], ["O", 0.5297, 0.031, 0.5896], ["O", 0.2677, 0.8142, 0.6997], ["O", 0.7772, 0.1365, 0.3885], ["O", 0.2233, 0.2095, 0.5348], ["O", 0.6598, 0.6813, 0.7883], ["O", 0.8233, 0.7844, 0.413], ["O", 0.2876, 0.4762, 0.4655], ["O", 0.2353, 0.6522, 0.4521], ["Sc", 0.8301, 0.8067, 0.5771], ["O", 0.5439, 0.8137, 0.4036], ["O", 0.976, 0.2318, 0.7802], ["O", 0.7681, 0.1698, 0.8871], ["O", 0.2731, 0.8415, 0.5435], ["O", 0.4397, 0.1053, 0.8949], ["O", 0.1763, 0.9705, 0.4842], ["Ta", 0.969, 0.2054, 0.4047], ["O", 0.5675, 0.4444, 0.8656], ["O", 0.8038, 0.5146, 0.7577], ["O", 0.0168, 0.7937, 0.7293], ["O", 0.2033, 0.9346, 0.6239], ["O", 0.5252, 0.486, 0.2348], ["Ta", 0.1855, 0.7845, 0.4786], ["O", 0.6201, 0.4092, 0.6743], ["O", 0.4479, 0.8151, 0.8795], ["Sc", 0.3552, 0.6493, 0.3891], ["O", 0.9006, 0.7373, 0.5116], ["O", 0.1068, 0.9686, 0.8143], ["O", 0.6351, 0.9643, 0.7907], ["O", 0.8053, 0.0658, 0.6784], ["O", 0.3953, 0.4181, 0.6671], ["O", 0.0581, 0.7813, 0.417], ["O", 0.7976, 0.1509, 0.572], ["O", 0.2765, 0.277, 0.7629], ["O", 0.0961, 0.2642, 0.3506], ["Ta", 0.2506, 0.4478, 0.6264], ["Ta", 0.3524, 0.9114, 0.8731], ["O", 0.6333, 0.0426, 0.4818], ["Ta", 0.7971, 0.124, 0.817], ["O", 0.6882, 0.8034, 0.8845], ["Sc", 0.2903, 0.0679, 0.5637], ["H", 0.5015, 0.9008, 0.3093], ["H", 0.8823, 0.5625, 0.244], ["H", 0.5567, 0.5674, 0.2125], ["H", 0.6758, 0.2464, 0.2384], ["H", 0.8291, 0.1853, 0.9172], ["H", 0.5387, 0.1724, 0.8978], ["H", 0.6658, 0.8452, 0.9141], ["H", 0.7852, 0.8709, 0.8736]]}, "definitions": "The barrier for holes is the channel's valence edge less the insulator's, and that for electrons is the insulator's conduction edge less the channel's. By our own rule, the glass's valence edge passes over one filled level for every 20 anions, which in oxides usually puts it 0.2 to 0.7 eV under the highest, and with nitrogen can put it further. Its conduction edge passes over up to as many empty levels that are spread over fewer than ten atoms.", "run_times": ["r²SCAN and HSE06 on the channel in our DFT code, 2 runs (3 to 12 atoms): 8 to 30 s each on 16 vCPUs (AMD EPYC, Intel Xeon).", "melt, quench and vibrations of the glass with PET-MAD, 6 runs (99 atoms): 2,067 to 2,148 s each on 4 vCPUs (AMD EPYC).", "r²SCAN relaxation of the glass in our DFT code, 6 runs (99 atoms): 135 to 538 s each on 16 vCPUs (AMD EPYC, Intel Xeon).", "levels of the glass in our DFT code, once with HSE06 and twice with dielectric-dependent PBE0, 6 runs (99 atoms): 218 to 419 s each on 16 vCPUs (AMD EPYC).", "melt and quench of the film with PET-MAD, 16 runs (124 atoms): 1,950 to 2,430 s each on 4 vCPUs (AMD EPYC).", "relaxation of the sheet on the film with PET-MAD and D3, 16 runs (160 atoms): 234 to 647 s each on 4 vCPUs (AMD EPYC, Intel Xeon).", "r²SCAN+rVV10 relaxation of the stack in our DFT code, 16 runs (160 atoms): 65 to 120 s each on 16 vCPUs (AMD EPYC, Intel Xeon)."]}